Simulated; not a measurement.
{"formula": "Sc5Si3", "space_group": "P6_3/mcm", "property": "relaxed structure and ground state", "method": {"name": "optB88-vdW", "program": "VASP 6.6.1", "in_general": "The crystal is relaxed with density functional theory in VASP, a plane-wave PAW code, using optB88-vdW, a nonlocal van der Waals functional, with spin. DFT starts from a learned potential's guess (PET-MAD or PET-OMat) where that lies near the starting structure, and from the starting structure too where the guess goes far. A few collinear magnetic orders are tried wherever a moment survives, and the relaxation keeps the starting symmetry unless such an order lowers it. All this is at 0 K, for perfectly ordered crystals, without zero-point energy, spin–orbit coupling or a Hubbard U. VASP gives the energies, forces and stresses, and our own optimiser moves the atoms and the cell, with the stress corrected for the finite cutoff."}, "structure": {"cell": {"a": 7.875, "c": 5.816}, "sites": [["Sc", "4d", "1/3", "2/3", 0], ["Sc", "6g", 0.241, 0, 0.25], ["Si", "6g", 0.6058, 0, 0.25]], "relaxed_in": "optB88-vdW", "starting_structure": "a calculated one from the Materials Project", "before_relaxation": {"space_group": "P6_3/mcm", "cell": {"a": 7.895, "c": 5.845}, "sites": [["Sc", "4d", "1/3", "2/3", 0], ["Sc", "6g", 0.2415, 0, 0.25], ["Si", "6g", 0.6053, 0, 0.25]]}}, "values": {"volume_Å3_per_atom": 19.52, "density_g_per_cm3": 3.29, "formation_energy_eV_per_atom": -0.775, "band_gap_eV": 0.0, "magnetic_order": "none"}, "notes_on_the_results": {"notes": ["Relaxed Sc₅Si₃: space group P6_3/mcm, 16 atoms in the primitive cell, 19.52 Å³ per atom, 3.29 g/cm³", "Neighbours: Sc1 has 6 Si at 2.82 Å and 8 Sc (2 at 2.91 and 6 at 3.38 Å). Sc2 has 5 Si (2 at 2.71, 1 at 2.87 and 2 at 3.15 Å) and 10 Sc (2 at 3.29, 4 at 3.38 and 4 at 3.47 Å). Si has 9 Sc at 2.71 to 3.15 Å. The shortest Si–Si distance is 3.35 Å.", "Formation energy: −0.775 eV per atom, from hcp Sc (space group P6_3/mmc) and Si (space group Fd-3m).", "Magnetism: no moments. No lower state came from starting with parallel spins.", "Band gap (optB88-vdW): none, so it is a metal. The density of states at the Fermi level, averaged over about 0.1 eV, is 0.63 per eV per atom."]}, "run_times": {"this_calculation": ["VASP, optB88-vdW single point, 4 runs (16 atoms): from 55 s (96 k-points, light settings) to 3.4 min (175 k-points) on 32 vCPUs (AMD EPYC), summing to 7.2 min.", "The learned potential PET-OMat, finite-difference Hessian to precondition DFT's relaxation (16 atoms): 8 s on 4 vCPUs (AMD EPYC).", "VASP, optB88-vdW relaxation (16 atoms, 80 k-points, 4 steps): 3.5 min on 32 vCPUs (AMD EPYC).", "VASP, optB88-vdW single point with band energies (16 atoms, 175 k-points, bands at 64 k-points): 7.7 min on 32 vCPUs (AMD EPYC).", "Together these used 9.8 vCPU-hours."]}}